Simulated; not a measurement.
{"material": "amorphous SiO₂/largely crystalline HfO₂ with an oxide layer of 75% Ca and 25% Ra", "family": "dipole layers between amorphous silica and largely crystalline hafnia", "design": {"dopant": "Ca", "codopant": "Ra", "share": 25}, "added_cations_1e14_per_cm2": {"Ca": 5.44, "Ra": 1.81}, "method": "Learned potentials made this structure. NEP89 quenched the two films, and PET-MAD relaxed them, and then, with every mass set to 25 u, melted the middle of the stack at 5000 K, held it at 3200 K for 4.5 ps, cooled it to 1400 K in 9 ps and then to 100 K, and relaxed it. r²SCAN at 500 eV (PAW, Γ point, dipole correction) then relaxed it for up to 12 steps, towards 0.12 eV/Å. Atoms tagged 0 stayed where the potentials put them, and those tagged 2 moved as one body. The undoped stacks' and crystalline oxides' values were calculated beforehand in the DFT code, with the same PAW files. A threshold shift is the vacuum step of a blank, which is the same stack with a layer of HfO₂, less this stack's.", "check_against_measurements": "This method missed its check: for six elements, differences between mean shifts were 0.32 V off, where 0.25 was allowed and predicting no change gives 0.44. That supports a large change's direction, and not its size. The other quantities are unchecked. No measured shift was compared for Ca. No measured shift was compared for Ra.", "limits": "There is no silicon channel, gate metal or fixed charge, and the layer was put at the interface by hand. The potentials have no explicit long-range electrostatics. PET-MAD's energies favour large dipoles more than r²SCAN's do, so it probably exaggerates differences between layers. The slab's free faces can set its gap. The melt's height is fixed by an assumed volume for each oxide, which the added thickness mostly repeats.", "note": "This is one small glass. Its step scatters from glass to glass by 0.6 to 1.2 V, depending on the layer, so only the mean of many is a prediction. A state's shares are as the DFT code divides it among the atoms, and another division would give other shares.", "zero_of_the_shifts": "The blank only adds HfO₂ to HfO₂, which should shift nothing, yet its vacuum step lies 0.26 ± 0.05 V from that of the stack with no layer, for an unknown cause. So the zero of these shifts is unsure by about that much, and those from the blank were mostly more negative than the measured ones.", "threshold_shift_of_all_cells_V": {"mean": -1.107, "standard_error": 0.083, "cells": 127, "mean_from_the_stack_with_no_layer": -0.846}, "r2SCAN": {"vacuum_step_hafnia_less_silica_eV": -0.509, "slab_gap_eV": 4.204, "highest_filled_state_shares": {"O": 0.94, "Si": 0.0, "Hf": 0.05, "Ca": 0.01, "Ra": 0.0}, "lowest_empty_state_shares": {"O": 0.6, "Si": 0.07, "Hf": 0.09, "Ca": 0.16, "Ra": 0.09}, "threshold_shift_V": -1.151, "largest_force_left_eV_per_angstrom": 0.955, "dopants": {"Ca": {"effective_coordination_number": 4.73, "oxygen_bond_angstrom": 2.31, "share_of_its_oxygens_on_Si": 0.46, "share_of_its_oxygens_on_Hf": 0.58}, "Ra": {"effective_coordination_number": 6.42, "oxygen_bond_angstrom": 2.807, "share_of_its_oxygens_on_Si": 0.46, "share_of_its_oxygens_on_Hf": 0.69}}, "Si_O_Si_bridges": 43, "oxygens_on_one_Si": 10, "O_O_bonds": 0}, "structure_from_the_learned_potentials": {"cell_angstrom": [10.5, 10.5, 29.0], "elements": "O O O O O O Si O O O O Si O Si O O O O O O Si Si O O O Si O O Si Si O O Si O O O Si Si O O O Si O Si O Si O O O O O Si Si Si O O Si Si O Si O Si O Si O O O Si O O O Si O Hf Hf O O Hf O Hf Hf O O Hf O O Hf O O O O O Hf Hf Hf O O O O O O Hf O Hf O O O Hf O Hf O Hf Hf Hf O O Hf O O O O O O Hf O O O O O O O O Hf O O O Hf Hf O O Hf Hf O O O Ca O O Ca Ra O O Ca Ca Ra O Ca O O Ca", "tags": "0111001010010010101010111001010000101100101101000110011100100100110111011222112211222222211111112221222212221112211111212111122211211221212221111111111111111111", "positions_angstrom": [[5.513, 0.102, 5.581], [9.795, 0.711, 10.0], [10.031, 6.491, 12.13], [6.365, 7.061, 10.376], [1.048, 9.253, 6.344], [4.401, 6.578, 8.469], [4.33, 3.308, 9.665], [0.268, 1.223, 5.54], [4.226, 1.873, 10.502], [9.171, 1.807, 7.526], [7.974, 6.078, 5.412], [5.537, 3.789, 12.219], [6.774, 4.021, 6.39], [9.333, 6.546, 8.153], [9.476, 8.94, 11.331], [2.059, 8.61, 8.658], [10.368, 0.614, 12.757], [5.366, 3.629, 8.472], [9.559, 6.857, 9.727], [2.837, 3.448, 9.031], [5.222, 7.597, 9.451], [8.251, 4.642, 6.19], [6.57, 2.563, 11.876], [4.842, 1.093, 14.845], [6.364, 5.018, 12.923], [6.03, 10.327, 8.595], [4.247, 4.987, 6.427], [6.575, 0.526, 9.915], [10.263, 1.562, 8.678], [2.528, 8.754, 10.171], [8.074, 7.434, 7.599], [4.642, 2.486, 6.172], [9.298, 1.867, 5.906], [9.106, 3.44, 5.468], [8.026, 0.574, 12.008], [2.879, 0.58, 6.08], [6.522, 0.919, 11.466], [0.451, 5.096, 12.416], [4.71, 0.629, 8.054], [7.489, 8.835, 5.485], [6.995, 3.464, 14.94], [4.408, 0.924, 6.464], [1.401, 7.896, 10.982], [2.959, 1.196, 11.313], [7.22, 0.104, 7.541], [6.848, 4.984, 14.572], [5.75, 8.758, 8.358], [9.016, 5.047, 7.579], [2.831, 7.26, 6.524], [1.76, 2.25, 11.11], [2.513, 10.264, 10.743], [1.318, 0.357, 6.46], [1.547, 7.996, 7.251], [1.503, 3.439, 10.047], [5.84, 5.918, 15.453], [1.192, 4.746, 10.978], [7.268, 7.373, 6.165], [4.265, 6.544, 6.847], [5.399, 0.132, 12.188], [5.257, 3.793, 6.859], [1.049, 0.831, 7.997], [3.76, 2.055, 14.09], [5.643, 7.14, 6.205], [7.098, 10.354, 5.929], [4.784, 4.305, 10.888], [4.025, 8.225, 10.44], [0.276, 7.023, 7.533], [9.53, 0.102, 11.508], [3.079, 1.069, 12.945], [0.217, 3.053, 9.17], [8.124, 0.929, 5.268], [10.32, 7.594, 10.968], [2.299, 1.782, 19.969], [0.474, 1.716, 23.302], [0.475, 6.971, 23.3], [5.727, 2.869, 23.723], [0.716, 4.608, 17.877], [4.206, 0.003, 16.427], [9.228, 8.12, 23.725], [9.225, 9.556, 22.196], [2.239, 3.107, 18.472], [9.228, 9.99, 19.988], [2.219, 8.118, 23.726], [7.474, 6.972, 23.305], [7.474, 0.466, 21.715], [3.974, 0.466, 21.713], [2.224, 4.305, 22.203], [5.725, 8.12, 23.732], [9.225, 5.678, 23.673], [5.681, 9.716, 20.131], [5.595, 8.942, 16.226], [4.186, 7.047, 17.861], [5.689, 8.367, 18.475], [7.08, 7.716, 15.489], [7.306, 0.613, 19.641], [5.605, 1.687, 19.416], [7.478, 3.193, 21.908], [3.974, 5.718, 21.718], [0.478, 5.709, 21.72], [10.192, 7.263, 18.66], [0.476, 3.183, 21.911], [3.974, 6.968, 23.304], [5.722, 0.428, 23.67], [2.223, 9.553, 22.195], [4.049, 9.639, 18.253], [0.474, 8.433, 21.902], [2.227, 5.676, 23.674], [5.726, 4.309, 22.199], [2.783, 9.566, 15.608], [0.577, 0.47, 19.576], [3.797, 4.353, 17.945], [5.724, 9.557, 22.201], [9.228, 4.307, 22.202], [7.378, 5.71, 19.5], [7.449, 7.285, 18.053], [9.254, 4.737, 19.988], [3.936, 0.602, 19.64], [2.14, 9.768, 20.028], [2.222, 2.865, 23.731], [8.142, 5.999, 14.589], [3.975, 3.191, 21.914], [8.833, 8.552, 16.016], [2.24, 4.407, 20.065], [4.002, 5.814, 19.483], [5.798, 4.499, 19.924], [9.223, 0.426, 23.669], [3.975, 8.44, 21.915], [0.474, 0.459, 21.717], [0.449, 2.05, 18.284], [5.711, 6.98, 19.916], [7.473, 5.719, 21.721], [3.504, 1.563, 17.67], [9.078, 8.774, 17.968], [9.225, 2.868, 23.728], [5.723, 5.678, 23.673], [4.434, 3.343, 13.329], [7.475, 1.722, 23.298], [0.6, 5.789, 19.604], [7.474, 8.44, 21.914], [2.223, 0.424, 23.667], [3.973, 1.718, 23.299], [9.376, 3.406, 17.852], [0.328, 9.87, 17.853], [6.597, 8.208, 13.707], [9.62, 3.024, 15.943], [10.094, 5.018, 15.082], [1.378, 5.486, 13.683], [8.246, 2.022, 18.676], [2.139, 8.408, 18.131], [3.346, 5.36, 15.477], [7.71, 4.597, 17.845], [2.27, 6.878, 19.674], [5.889, 3.265, 17.886], [4.663, 9.303, 13.541], [0.698, 0.753, 15.242], [7.287, 9.839, 18.125], [8.507, 2.418, 13.538], [9.886, 4.016, 12.971], [2.656, 2.631, 15.094], [7.561, 6.957, 12.128]]}, "structure_after_r2SCAN": {"cell_angstrom": [10.5, 10.5, 29.0], "elements": "O O O O O O Si O O O O Si O Si O O O O O O Si Si O O O Si O O Si Si O O Si O O O Si Si O O O Si O Si O Si O O O O O Si Si Si O O Si Si O Si O Si O Si O O O Si O O O Si O Hf Hf O O Hf O Hf Hf O O Hf O O Hf O O O O O Hf Hf Hf O O O O O O Hf O Hf O O O Hf O Hf O Hf Hf Hf O O Hf O O O O O O Hf O O O O O O O O Hf O O O Hf Hf O O Hf Hf O O O Ca O O Ca Ra O O Ca Ca Ra O Ca O O Ca", "tags": "0111001010010010101010111001010000101100101101000110011100100100110111011222112211222222211111112221222212221112211111212111122211211221212221111111111111111111", "positions_angstrom": [[5.513, 0.102, 5.581], [9.725, 0.715, 9.939], [10.145, 6.421, 12.121], [6.206, 7.056, 10.504], [1.048, 9.253, 6.344], [4.401, 6.578, 8.469], [4.327, 3.211, 9.667], [0.268, 1.223, 5.54], [4.175, 1.76, 10.474], [9.171, 1.807, 7.526], [7.974, 6.078, 5.412], [5.607, 3.48, 12.226], [6.774, 4.021, 6.39], [9.333, 6.546, 8.153], [9.63, 8.884, 11.084], [2.059, 8.61, 8.658], [10.461, 0.482, 12.606], [5.366, 3.629, 8.472], [9.532, 6.7, 9.751], [2.837, 3.448, 9.031], [5.196, 7.616, 9.43], [8.251, 4.642, 6.19], [6.49, 2.178, 11.903], [5.114, 1.044, 14.723], [6.637, 4.606, 12.787], [6.03, 10.327, 8.595], [4.247, 4.987, 6.427], [6.529, 0.281, 10.016], [10.263, 1.562, 8.678], [2.495, 8.757, 10.182], [8.074, 7.434, 7.599], [4.642, 2.486, 6.172], [9.298, 1.867, 5.906], [9.106, 3.44, 5.468], [8.074, 0.284, 12.013], [2.879, 0.58, 6.08], [6.525, 0.556, 11.589], [0.514, 4.972, 12.302], [4.71, 0.629, 8.054], [7.489, 8.835, 5.485], [7.044, 3.014, 14.799], [4.408, 0.924, 6.464], [1.479, 7.758, 10.936], [2.894, 1.172, 11.344], [7.22, 0.104, 7.541], [7.144, 4.549, 14.446], [5.75, 8.758, 8.358], [9.016, 5.047, 7.579], [2.831, 7.26, 6.524], [1.727, 2.244, 11.082], [2.429, 10.238, 10.761], [1.318, 0.357, 6.46], [1.547, 7.996, 7.251], [1.506, 3.426, 10.012], [6.244, 5.686, 15.124], [1.264, 4.794, 10.832], [7.268, 7.373, 6.165], [4.265, 6.544, 6.847], [5.474, -0.34, 12.311], [5.257, 3.793, 6.859], [1.049, 0.831, 7.997], [3.898, 1.895, 14.136], [5.643, 7.14, 6.205], [7.098, 10.354, 5.929], [4.893, 4.129, 10.909], [4.012, 8.251, 10.415], [0.276, 7.023, 7.533], [9.57, -0.014, 11.407], [3.092, 1.078, 12.946], [0.214, 3.056, 9.133], [8.124, 0.929, 5.268], [10.396, 7.496, 10.951], [2.833, 1.012, 19.216], [1.005, 0.819, 22.666], [1.006, 6.074, 22.664], [6.258, 1.972, 23.087], [1.158, 3.835, 17.203], [4.843, -0.753, 15.664], [9.759, 7.224, 23.088], [9.756, 8.659, 21.56], [2.813, 2.314, 17.558], [9.811, 8.972, 19.401], [2.751, 7.222, 23.09], [8.005, 6.076, 22.669], [8.005, -0.43, 21.079], [4.505, -0.43, 21.077], [2.756, 3.408, 21.567], [6.256, 7.223, 23.096], [9.756, 4.782, 23.037], [6.181, 8.856, 19.488], [6.329, 8.407, 15.568], [4.648, 6.366, 17.376], [6.263, 7.568, 17.852], [7.82, 7.244, 14.873], [7.862, -0.259, 19.044], [6.246, 0.824, 18.595], [8.009, 2.296, 21.272], [4.506, 4.821, 21.082], [1.009, 4.813, 21.084], [10.982, 6.411, 17.827], [1.007, 2.287, 21.275], [4.505, 6.072, 22.668], [6.253, -0.468, 23.034], [2.755, 8.657, 21.559], [4.631, 8.9, 17.495], [1.006, 7.537, 21.266], [2.758, 4.78, 23.038], [6.257, 3.412, 21.563], [3.568, 8.793, 14.642], [1.112, -0.227, 18.942], [4.355, 3.684, 17.296], [6.255, 8.66, 21.565], [9.759, 3.41, 21.566], [7.86, 4.813, 18.915], [8.123, 6.467, 17.573], [9.815, 3.931, 19.356], [4.476, -0.161, 18.944], [2.699, 9.02, 19.421], [2.754, 1.969, 23.095], [8.593, 5.304, 14.503], [4.506, 2.295, 21.278], [9.551, 8.027, 15.478], [2.744, 3.555, 19.358], [4.536, 4.983, 18.907], [6.263, 3.638, 19.352], [9.755, -0.471, 23.032], [4.507, 7.544, 21.279], [1.005, -0.437, 21.081], [1.09, 1.212, 17.438], [6.265, 6.141, 19.274], [8.005, 4.822, 21.084], [4.052, 0.747, 17.044], [9.715, 7.935, 17.478], [9.756, 1.971, 23.092], [6.254, 4.781, 23.037], [4.466, 3.248, 13.346], [8.006, 0.826, 22.662], [1.195, 4.934, 18.988], [8.005, 7.544, 21.278], [2.754, -0.473, 23.031], [4.505, 0.822, 22.663], [9.928, 2.554, 17.41], [0.947, 9.081, 17.324], [7.421, 7.547, 13.039], [9.871, 2.263, 15.452], [10.576, 4.396, 15.071], [1.503, 5.186, 13.536], [9.283, 1.052, 18.561], [2.681, 7.626, 17.732], [3.643, 5.276, 15.158], [8.169, 3.611, 17.345], [2.816, 6.06, 19.222], [6.227, 2.457, 16.961], [5.287, 8.028, 12.572], [1.07, -0.14, 14.901], [7.897, 9.012, 17.522], [8.838, 2.079, 13.477], [9.913, 3.851, 12.605], [2.852, 2.374, 15.275], [7.879, 6.046, 11.539]]}, "run_times": ["melt and quench of 2 cells with the learned potential PET-MAD, 64 runs (160 atoms): 3,443 to 6,582 s each on 4 vCPUs (AMD EPYC, Intel Xeon).", "r²SCAN relaxation, 127 runs (160 atoms): 231 to 2,718 s each on 16 vCPUs (AMD EPYC, Intel Xeon).", "HSE06 single point, 4 runs (160 atoms): 812 to 946 s each on 16 vCPUs (Intel Xeon)."]}